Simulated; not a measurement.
{"formula": "Mn3GeS7", "space_group": "P1", "property": "Bader charges", "method": {"name": "r²SCAN+rVV10, with Bader's analysis of the density", "program": "our DFT code", "known_error": "In our tests on over 100 crystals, our DFT code's and VASP's mean charges of an element differed by 0.01 e in the median, and by about 0.3 e at most, in perchlorates, where our DFT code's match a calculation with all the electrons."}, "notes": ["Sites are numbered by element in the order of the structure's list, and are given only where an element's atoms differ by 0.05 e or more.", "A Bader charge is not an oxidation state: in a salt it's usually smaller, and in an alloy it also counts how the atoms share the space.", "Our own script averages the atoms' charges, and gives any maximum of the density on a bond between two like atoms of a non-metal or metalloid to those atoms.", "The remaining notes are on the crystal's structure and ground state.", "Without a U, the gap in r²SCAN+rVV10 of a compound with moments on an open d shell can be several times too narrow.", "r²SCAN+rVV10 can choose the wrong magnetic order, or give one to a crystal that really has none."], "structure": {"cell": {"a": 5.893, "b": 6.864, "c": 6.509, "alpha": 106.5, "beta": 114.46, "gamma": 91.04}, "sites": [["Mn", "1a", 0, 0, 0], ["Mn", "1a", 0.0326, 0.5088, 0.0072], ["Mn", "1a", 0.5422, 0.7339, 0.9796], ["Ge", "1a", 0.5296, 0.2664, 0.9538], ["S", "1a", 0.0935, 0.1922, 0.7883], ["S", "1a", 0.1045, 0.7062, 0.7965], ["S", "1a", 0.4721, 0.5678, 0.2245], ["S", "1a", 0.5545, 0.9328, 0.7528], ["S", "1a", 0.6017, 0.4218, 0.7224], ["S", "1a", 0.978, 0.8195, 0.2439], ["S", "1a", 0.9555, 0.316, 0.2356]], "relaxed_in": "r²SCAN+rVV10", "starting_structure": "a calculated one from the Alexandria database"}, "values": {"mean_charges_e": {"Mn": 1.29, "Ge": 1.38, "S": -0.75}, "charges_of_unlike_sites_e": {"Mn1": 1.27, "Mn2": 1.34, "Mn3": 1.27, "S1": -0.72, "S2": -0.72, "S3": -0.71, "S4": -0.8, "S5": -0.78, "S6": -0.78, "S7": -0.74}, "mean_basin_volumes_Å3": {"Mn": 11.1, "Ge": 12.7, "S": 25.6}}, "ground_state": {"method": "r²SCAN+rVV10", "program": "our DFT code", "energy_above_hull_meV_per_atom": 109, "magnetic_order": "antiferromagnetic"}, "run_times": {"this_property": ["Our DFT code, r²SCAN+rVV10 single point with Bader charges (22 atoms, 96 k-points, spin-polarised): 75 s on 16 vCPUs (AMD EPYC)."]}}